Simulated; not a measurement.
{"material": "amorphous SiO₂/largely crystalline HfO₂ with an oxide layer of 75% Tb and 25% Ti", "family": "dipole layers between amorphous silica and largely crystalline hafnia", "design": {"dopant": "Ti", "codopant": "Tb", "share": 75}, "added_cations_1e14_per_cm2": {"Tb": 5.44, "Ti": 1.81}, "method": "Learned potentials made this structure. NEP89 quenched the two films, and PET-MAD relaxed them, and then, with every mass set to 25 u, melted the middle of the stack at 5000 K, held it at 3200 K for 4.5 ps, cooled it to 1400 K in 9 ps and then to 100 K, and relaxed it. r²SCAN in our DFT code at 500 eV (PAW, Γ point, dipole correction) then relaxed it for up to 12 steps, towards 0.12 eV/Å. Atoms tagged 0 stayed where the potentials put them, and those tagged 2 moved as one body. The undoped stacks' and crystalline oxides' values were calculated beforehand in our DFT code, with the same PAW files. A threshold shift is the vacuum step of a blank, which is the same stack with a layer of HfO₂, less this stack's. The learned potential is poor for open 4f shells, so it melted Y in place of Tb, and only the DFT relaxation tells the two apart. There Tb is trivalent, with its 4f electrons held in the core, so their levels are left out of the gap.", "check_against_measurements": "This method missed its check: for six elements, differences between mean shifts were 0.32 V off, where 0.25 was allowed and predicting no change gives 0.44. That supports a large change's direction, and not its size. The other quantities are unchecked. No measured shift was compared for Tb. Measured with Ti alone, in other stacks: about +0.25 V for 1 nm of its oxide (Maeng et al., Applied Physics Letters 96, 082905, 2010).", "limits": "There is no silicon channel, gate metal or fixed charge, and the layer was put at the interface by hand. The potentials have no explicit long-range electrostatics. PET-MAD's energies favour large dipoles more than r²SCAN's do, so it probably exaggerates differences between layers. The slab's free faces can set its gap. The melt's height is fixed by an assumed volume for each oxide, which the added thickness mostly repeats.", "note": "This is one small glass. Its step scatters from glass to glass by 0.6 to 1.2 V, depending on the layer, so only the mean of many is a prediction. A state's shares are as our DFT code divides it among the atoms, and another division would give other shares.", "caution": "Some of these results are doubtful; see the notes after them.", "zero_of_the_shifts": "The blank only adds HfO₂ to HfO₂, which should shift nothing, yet its vacuum step lies 0.26 ± 0.05 V from that of the stack with no layer, for an unknown cause. So the zero of these shifts is unsure by about that much, and those from the blank were mostly more negative than the measured ones. This layer's mean shift is negative from the blank and positive from the stack with no layer, so the calculation doesn't show which way it moves a threshold.", "threshold_shift_of_all_cells_V": {"mean": -0.257, "standard_error": 0.068, "cells": 128, "mean_from_the_stack_with_no_layer": 0.008}, "r2SCAN": {"vacuum_step_hafnia_less_silica_eV": -1.982, "slab_gap_eV": 3.742, "highest_filled_state_shares": {"O": 0.95, "Si": 0.02, "Hf": 0.0, "Tb": 0.01, "Ti": 0.01}, "lowest_empty_state_shares": {"O": 0.25, "Si": 0.0, "Hf": 0.08, "Tb": 0.02, "Ti": 0.66}, "threshold_shift_V": 0.567, "largest_force_left_eV_per_angstrom": 0.048, "dopants": {"Tb": {"effective_coordination_number": 4.75, "oxygen_bond_angstrom": 2.221, "share_of_its_oxygens_on_Si": 0.48, "share_of_its_oxygens_on_Hf": 0.43}, "Ti": {"effective_coordination_number": 4.11, "oxygen_bond_angstrom": 1.856, "share_of_its_oxygens_on_Si": 0.44, "share_of_its_oxygens_on_Hf": 0.33}}, "Si_O_Si_bridges": 40, "oxygens_on_one_Si": 16, "O_O_bonds": 0}, "structure_from_the_learned_potentials": {"cell_angstrom": [10.5, 10.5, 29.0], "elements": "O O O O O Si Si O Si Si Si O Si Si O O O Si O Si Si O O Si Si Si O O O O O Si O O O O O O O O Si O O O Si O O O O O O O O Si O O O Si Si O Si Si Si O Si O Si O O O O O Hf O O O Hf O Hf O O O O O O O Hf O O O Hf Hf O O O O Hf O O O O O O Hf Hf O Hf O Hf O O Hf O O Hf Hf O O Hf O Hf O Hf O Hf O Hf O O Hf O Hf O O Hf O O O O O O O Hf Hf Tb O O O Tb Tb Tb O Tb O O O O O Ti Ti O O O Tb O", "tags": "101011000000111100101101001100010011001110100001010111001011010010110110211222221212112212212221212111111112222111222112211211122212121221211211111111111111111111111", "positions_angstrom": [[9.944, 8.879, 12.644], [6.463, 9.793, 5.113], [7.358, 4.834, 12.252], [7.145, 3.904, 5.493], [7.304, 5.673, 14.647], [9.428, 0.743, 8.931], [5.062, 9.721, 5.951], [4.737, 3.018, 6.037], [2.286, 0.317, 6.03], [1.471, 7.931, 7.299], [6.609, 5.971, 8.386], [3.157, 4.156, 7.767], [0.047, 7.334, 12.673], [7.197, 4.503, 10.7], [1.17, 7.974, 8.855], [0.18, 6.806, 11.102], [5.326, 6.929, 8.011], [5.747, 4.28, 6.228], [4.86, 5.779, 16.6], [3.699, 2.698, 7.226], [1.468, 7.233, 10.232], [5.951, 3.42, 10.426], [3.79, 0.089, 5.394], [4.232, 9.481, 15.491], [8.681, 3.822, 6.061], [6.807, 9.943, 8.38], [10.075, 10.176, 9.909], [1.785, 0.206, 13.603], [4.597, 8.189, 5.841], [6.177, 4.528, 7.779], [0.676, 4.201, 8.405], [4.654, 2.498, 9.987], [8.748, 3.639, 7.681], [8.982, 10.395, 5.173], [9.457, 6.33, 13.32], [6.726, 5.878, 9.967], [1.889, 9.407, 6.742], [8.011, 6.479, 7.665], [9.976, 2.159, 9.559], [7.777, 0.712, 8.823], [2.232, 4.391, 9.082], [4.516, 2.015, 8.445], [9.844, 1.406, 12.712], [9.978, 0.842, 7.39], [9.97, 1.032, 5.774], [5.452, 10.163, 7.49], [8.366, 7.775, 5.35], [2.261, 5.798, 9.893], [2.732, 6.909, 7.047], [3.351, 5.186, 14.476], [0.962, 0.732, 5.166], [4.072, 0.539, 18.195], [3.163, 3.404, 10.218], [4.365, 2.07, 14.978], [9.45, 2.54, 5.414], [2.49, 1.681, 6.904], [4.505, 9.211, 11.882], [7.912, 9.303, 5.692], [5.532, 10.208, 11.152], [6.166, 9.462, 9.791], [9.066, 6.73, 6.405], [8.336, 5.158, 13.554], [4.341, 6.862, 6.702], [4.889, 5.607, 5.797], [10.319, 2.692, 13.653], [9.337, 5.275, 5.723], [9.691, 3.623, 8.975], [1.129, 3.388, 13.023], [0.046, 7.358, 6.735], [2.213, 8.41, 11.067], [8.713, 4.251, 10.122], [7.828, 9.237, 7.325], [9.641, 9.373, 22.347], [1.784, 5.921, 19.777], [0.034, 9.73, 16.039], [0.254, 0.623, 22.068], [6.972, 7.622, 23.438], [5.821, 2.373, 23.878], [4.382, 2.371, 22.358], [3.013, 9.364, 23.82], [6.882, 9.217, 20.17], [0.569, 5.873, 23.884], [4.671, 7.603, 18.62], [5.822, 5.876, 23.878], [4.124, 6.419, 12.377], [9.139, 2.342, 20.154], [6.973, 4.123, 23.444], [3.012, 5.867, 23.832], [9.152, 0.881, 17.984], [0.254, 4.121, 22.071], [9.638, 2.373, 22.35], [3.084, 7.534, 19.84], [2.976, 0.621, 21.873], [5.501, 4.121, 22.062], [3.013, 2.363, 23.836], [7.668, 9.092, 17.954], [9.64, 5.873, 22.346], [1.423, 2.297, 20.054], [0.569, 2.37, 23.887], [9.302, 4.009, 18.169], [4.006, 2.31, 20.121], [4.071, 9.463, 20.248], [1.885, 8.995, 19.078], [5.144, 2.315, 18.21], [1.202, 8.579, 17.232], [4.249, 5.704, 20.244], [1.576, 0.76, 15.408], [5.503, 7.619, 22.052], [4.384, 5.869, 22.357], [2.979, 7.609, 21.872], [8.26, 2.376, 23.816], [8.37, 7.854, 19.594], [7.906, 10.402, 15.374], [7.242, 6.195, 19.011], [1.721, 7.618, 23.457], [1.72, 4.118, 23.463], [8.229, 4.123, 21.859], [9.514, 9.451, 20.241], [5.378, 5.658, 18.469], [8.229, 0.627, 21.858], [6.97, 0.623, 23.441], [9.909, 7.831, 18.054], [2.659, 0.561, 19.599], [8.26, 9.373, 23.808], [2.642, 4.007, 19.802], [1.704, 6.683, 16.982], [8.159, 0.411, 19.777], [2.977, 4.11, 21.879], [0.57, 9.37, 23.885], [4.386, 9.369, 22.35], [1.375, 3.893, 18.032], [1.722, 0.619, 23.459], [3.93, 4.061, 18.238], [0.257, 7.623, 22.063], [8.143, 4.305, 19.716], [5.821, 9.373, 23.871], [8.261, 5.877, 23.81], [1.395, 0.88, 17.907], [8.231, 7.621, 21.856], [2.702, 9.511, 16.144], [9.409, 5.93, 20.21], [5.499, 0.623, 22.056], [0.1, 2.326, 18.494], [5.534, 9.521, 18.569], [0.841, 10.354, 11.687], [4.673, 1.107, 10.795], [9.104, 3.761, 13.849], [6.385, 3.784, 18.966], [8.407, 10.38, 13.275], [2.838, 4.703, 16.379], [5.251, 6.239, 14.52], [4.41, 0.441, 14.802], [0.163, 5.77, 18.324], [5.351, 9.219, 16.593], [4.234, 8.265, 14.401], [4.507, 2.844, 13.589], [6.487, 0.96, 18.841], [0.073, 2.053, 15.162], [8.807, 9.986, 16.767], [3.343, 7.96, 12.639], [5.322, 2.497, 16.241], [1.537, 7.371, 13.321], [6.758, 0.096, 12.092], [3.062, 4.191, 12.666], [2.849, 2.379, 15.624]]}, "structure_after_r2SCAN": {"cell_angstrom": [10.5, 10.5, 29.0], "elements": "O O O O O Si Si O Si Si Si O Si Si O O O Si O Si Si O O Si Si Si O O O O O Si O O O O O O O O Si O O O Si O O O O O O O O Si O O O Si Si O Si Si Si O Si O Si O O O O O Hf O O O Hf O Hf O O O O O O O Hf O O O Hf Hf O O O O Hf O O O O O O Hf Hf O Hf O Hf O O Hf O O Hf Hf O O Hf O Hf O Hf O Hf O Hf O O Hf O Hf O O Hf O O O O O O O Hf Hf Tb O O O Tb Tb Tb O Tb O O O O O Ti Ti O O O Tb O", "tags": "101011000000111100101101001100010011001110100001010111001011010010110110211222221212112212212221212111111112222111222112211211122212121221211211111111111111111111111", "positions_angstrom": [[9.956, 8.683, 12.64], [6.463, 9.793, 5.113], [7.333, 4.736, 12.272], [7.145, 3.904, 5.493], [7.381, 5.471, 14.707], [9.422, 0.732, 8.925], [5.062, 9.721, 5.951], [4.737, 3.018, 6.037], [2.286, 0.317, 6.03], [1.471, 7.931, 7.299], [6.609, 5.971, 8.386], [3.157, 4.156, 7.767], [0.059, 7.14, 12.639], [7.186, 4.457, 10.699], [1.172, 7.938, 8.86], [0.15, 6.674, 11.047], [5.326, 6.929, 8.011], [5.747, 4.28, 6.228], [4.846, 5.429, 16.589], [3.699, 2.698, 7.226], [1.448, 7.134, 10.203], [5.935, 3.371, 10.446], [3.79, 0.089, 5.394], [4.199, 9.174, 15.482], [8.681, 3.822, 6.061], [6.807, 9.943, 8.38], [10.062, 10.138, 9.878], [1.788, -0.042, 13.621], [4.597, 8.189, 5.841], [6.177, 4.528, 7.779], [0.676, 4.201, 8.405], [4.664, 2.43, 9.988], [8.748, 3.639, 7.681], [8.982, 10.395, 5.173], [9.494, 6.122, 13.306], [6.724, 5.838, 9.972], [1.889, 9.407, 6.742], [8.011, 6.479, 7.665], [9.986, 2.142, 9.551], [7.767, 0.714, 8.834], [2.232, 4.341, 9.077], [4.516, 2.015, 8.445], [9.822, 1.183, 12.71], [9.978, 0.842, 7.39], [9.97, 1.032, 5.774], [5.452, 10.163, 7.49], [8.366, 7.775, 5.35], [2.285, 5.742, 9.881], [2.732, 6.909, 7.047], [3.402, 4.895, 14.444], [0.962, 0.732, 5.166], [4.021, 0.17, 18.163], [3.155, 3.326, 10.201], [4.356, 1.745, 14.969], [9.45, 2.54, 5.414], [2.49, 1.681, 6.904], [4.472, 9.065, 11.823], [7.912, 9.303, 5.692], [5.508, 10.094, 11.146], [6.175, 9.414, 9.777], [9.066, 6.73, 6.405], [8.358, 4.97, 13.558], [4.341, 6.862, 6.702], [4.889, 5.607, 5.797], [10.314, 2.461, 13.638], [9.337, 5.275, 5.723], [9.689, 3.606, 8.974], [1.142, 3.126, 13.014], [0.046, 7.358, 6.735], [2.173, 8.285, 11.085], [8.702, 4.212, 10.13], [7.828, 9.237, 7.325], [9.56, 8.98, 22.321], [1.709, 5.559, 19.69], [0.009, 9.401, 15.99], [0.173, 0.23, 22.041], [6.892, 7.23, 23.412], [5.74, 1.98, 23.851], [4.301, 1.978, 22.331], [2.932, 8.972, 23.794], [6.816, 8.828, 20.162], [0.488, 5.48, 23.857], [4.616, 7.218, 18.624], [5.741, 5.483, 23.851], [4.127, 6.212, 12.341], [9.074, 1.952, 20.133], [6.892, 3.731, 23.417], [2.931, 5.475, 23.805], [9.125, 0.453, 17.975], [0.174, 3.728, 22.044], [9.557, 1.98, 22.324], [3.011, 7.154, 19.811], [2.895, 0.228, 21.846], [5.421, 3.728, 22.035], [2.932, 1.97, 23.81], [7.588, 8.7, 17.964], [9.559, 5.48, 22.32], [1.352, 1.916, 20.035], [0.488, 1.977, 23.861], [9.226, 3.602, 18.142], [3.933, 1.93, 20.087], [3.994, 9.088, 20.226], [1.843, 8.62, 19.007], [5.097, 1.944, 18.196], [1.168, 8.22, 17.16], [4.159, 5.317, 20.222], [1.513, 0.47, 15.417], [5.422, 7.226, 22.026], [4.303, 5.476, 22.33], [2.898, 7.216, 21.845], [8.179, 1.984, 23.789], [8.301, 7.474, 19.562], [7.868, 10.005, 15.411], [7.192, 5.803, 18.989], [1.64, 7.225, 23.43], [1.639, 3.725, 23.437], [8.148, 3.73, 21.832], [9.449, 9.054, 20.222], [5.325, 5.279, 18.461], [8.148, 0.234, 21.832], [6.889, 0.231, 23.414], [9.844, 7.516, 17.97], [2.605, 0.187, 19.56], [8.179, 8.981, 23.782], [2.566, 3.636, 19.761], [1.649, 6.326, 16.902], [8.098, 0.023, 19.748], [2.896, 3.718, 21.853], [0.489, 8.978, 23.858], [4.305, 8.976, 22.323], [1.311, 3.516, 18.009], [1.641, 0.226, 23.432], [3.876, 3.689, 18.214], [0.176, 7.231, 22.036], [8.088, 3.922, 19.691], [5.741, 8.98, 23.844], [8.18, 5.484, 23.784], [1.361, 0.533, 17.862], [8.15, 7.228, 21.829], [2.668, 9.191, 16.11], [9.363, 5.544, 20.168], [5.419, 0.23, 22.029], [0.038, 1.946, 18.475], [5.467, 9.145, 18.558], [0.84, 10.18, 11.661], [4.686, 1.023, 10.779], [9.116, 3.557, 13.806], [6.321, 3.406, 18.975], [8.386, 10.154, 13.303], [2.808, 4.366, 16.338], [5.274, 5.988, 14.516], [4.438, 0.121, 14.807], [0.064, 5.399, 18.215], [5.301, 8.832, 16.586], [4.229, 7.997, 14.356], [4.488, 2.515, 13.578], [6.43, 0.578, 18.823], [0.057, 1.816, 15.148], [8.784, 9.535, 16.777], [3.351, 7.751, 12.594], [5.316, 2.166, 16.235], [1.554, 7.123, 13.272], [6.714, -0.074, 12.138], [3.091, 3.912, 12.636], [2.845, 2.047, 15.627]]}, "notes_on_the_results": {"known_limit": "Where our DFT code holds a lanthanide's 4f shell in the core, it uses pslibrary's PAW files with an added f projector. That projector was set by agreement with VASP, so a repeat in VASP isn't wholly independent. "}, "run_times": ["melt and quench of 2 cells with the learned potential PET-MAD, 64 runs (165 atoms): 2,053 to 5,616 s each on 4 vCPUs (AMD EPYC, Intel Xeon).", "r²SCAN relaxation in our DFT code, 128 runs (165 atoms): 130 to 933 s each on 16 vCPUs (AMD EPYC, Intel Xeon).", "HSE06 single point in our DFT code, 4 runs (165 atoms): 661 to 766 s each on 16 vCPUs (AMD EPYC)."]}